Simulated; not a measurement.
{"formula": "Fe2Pt5", "space_group": "C2/c", "property": "plasma frequency and Fermi velocity", "method": {"name": "r²SCAN", "program": "The DFT code and BoltzTraP2 26.3.1", "known_error": "In our tests on 28 metals, its plasma frequencies missed the measured ones by 13% in the median and were mostly too high, most of all in the magnets Fe and FeSn, at 1.7 and 2.6 times the measured."}, "notes": ["BoltzTraP2 interpolated the bands from 6233 irreducible k-points. The sums over the Fermi surface are at 300 K, without spin–orbit coupling. The plasma frequency is Drude's, unscreened. All electrons are taken to have one mean free path λ, which isn't calculated. Correlations that make electrons heavier are left out.", "These are the figures of the magnetic order that is given, and can change much with that order.", "The remaining notes are on the crystal's structure and ground state.", "r²SCAN puts the magnetic metals Cr, Fe and Co too low in energy beside many of their compounds, so one that has been made can seem unstable, most of all where that element is among its competing phases.", "r²SCAN can give a metal moments that are too large, or that the real one lacks, and can choose the wrong order."], "values": {"plasma_frequency_eV": 3.61, "rms_fermi_velocity_1e5_m_per_s": 3.23, "resistivity_times_mean_free_path_1e-16_ohm_m2": 16.7, "lowest_plasma_frequency_eV": 3.2, "highest_plasma_frequency_eV": 3.84, "resistivity_times_mean_free_path_along_best_axis_1e-16_ohm_m2": 14.8, "resistivity_times_mean_free_path_along_worst_axis_1e-16_ohm_m2": 19.3, "spin_polarisation_of_current_percent": 59}, "structure": {"cell": {"a": 12.353, "b": 4.706, "c": 7.076, "beta": 93.64}, "sites": [["Fe", "8f", 0.078, 0.1802, 0.105], ["Pt", "4e", 0, 0.7011, 0.25], ["Pt", "8f", 0.1298, 0.3196, 0.4565], ["Pt", "8f", 0.2143, 0.1708, 0.8199]], "relaxed_in": "r²SCAN", "starting_structure": "a calculated one from the Alexandria database"}, "ground_state": {"method": "r²SCAN", "program": "dft", "energy_above_hull_meV_per_atom": 64, "magnetic_order": "ferromagnetic"}, "notes_on_the_results": {"notes": ["The plasma frequency is 3.84 eV along b, 3.75 at 27° from [101] and 3.20 at 3° from [10−1], with a root mean square of 3.61.", "The resistivity times λ is 14.8 × 10⁻¹⁶ Ω m² along b, 16.6 at 19° from [101] and 19.3 at 11° from [10−1], with a harmonic mean of 16.7.", "The mean plasma frequency is 3.21 eV for the majority spin and 1.64 eV for the minority spin, which add in squares. In these sums the two spins have 0.14 and 0.56 states per eV and atom, with root-mean-square velocities of 6.48 and 1.64 × 10⁵ m/s. With one relaxation time, the current's spin polarisation is 59%, in favour of the majority spin."]}, "run_times": {"this_property": ["r²SCAN single point with band energies, 44 runs (14 atoms, 480 k-points, spin-polarised): from 39 s (bands at 268 k-points) to 71 s (bands at 284 k-points) on 16 vCPUs (AMD EPYC), summing to 42 min.", "BoltzTraP2, band interpolation and Boltzmann transport, 4 runs (14 atoms): from 12 s (15 bands, 112 irreducible k-points) to 36 s (17 bands, 2,143 irreducible k-points) on 4 vCPUs (AMD EPYC), summing to 83 s.", "BoltzTraP2, band interpolation and Boltzmann transport (14 atoms, 17 bands, 6,233 irreducible k-points): 85 s on 32 vCPUs (AMD EPYC).", "Together these used 12 vCPU-hours."]}}